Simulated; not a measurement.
{"formula": "Tl5Se2Cl", "space_group": "P4/ncc", "property": "orbital make-up of the electronic states", "method": {"name": "r²SCAN+rVV10, with Löwdin's projections of the states", "program": "our DFT code", "known_error": "In our tests on 61 crystals, our DFT code and VASP agreed within 0.05 eV on a centre and 1 point on a share nine times in ten, but another choice of orbitals often changes a share by 10 to 60% of itself, and typically moves a centre by 0.1 eV, or by 0.3 for an early metal's d and 0.7 for a metal's p."}, "notes": ["Our DFT code projects the states on free atoms' orbitals, made orthogonal by Löwdin's method, and our own script averages over energy, so counts and shares are approximate.", "A shell's centre is the mean energy of the middle 80% of its filled states, over all its element's atoms, and its marks are the means around their 10% and 90% points. Its count includes its share of the bonds, so a formally empty shell has one too.", "Energies are from the valence-band top, and states are counted down to −17 eV. A shell may have gaps between its marks, so its centre is a mean and needn't be a level. Weight in a distant band can pull a mark far out, and the centre too.", "The shares of the highest filled and the lowest empty state are means over any states that are degenerate with them. Those within 0.3 eV can differ, since a flatter band nearby can outweigh that state.", "The rest of the states lies in shells that aren't named, such as most elements' outer s, or in no orbital, as between the atoms.", "These states are calculated without spin–orbit coupling, which would split Se 4p and Tl 6p.", "The remaining notes are on the crystal's structure and ground state.", "Without spin–orbit coupling, a narrow gap in r²SCAN+rVV10 of a compound of Sb, Te, Hg or Tl can be too wide as well as too narrow.", "With spin–orbit coupling a gap in r²SCAN+rVV10 is usually too narrow, so it needn't be nearer the real one than the gap without."], "caution": "The crystal's structure or ground state is in some doubt; see the notes after the results.", "values": {"filled_shells": {"Tl 6s": {"electrons_per_atom": 1.8, "centre_eV": -5.3, "lower_mark_eV": -7.2, "upper_mark_eV": -1.6}, "Tl 6p": {"electrons_per_atom": 1.1, "centre_eV": null, "lower_mark_eV": null, "upper_mark_eV": -1.5}, "Se 4p": {"electrons_per_atom": 4.5, "centre_eV": -2.4, "lower_mark_eV": -5.9, "upper_mark_eV": -1.1}, "Cl 3p": {"electrons_per_atom": 5.4, "centre_eV": -3.82, "lower_mark_eV": -5.8, "upper_mark_eV": -2.7}}, "shares_within_0.3_eV_of_the_valence_band_top_percent": {"Se 4p": 58, "Tl 6s": 31, "Tl 6p": 9, "the rest": 1}, "shares_within_0.3_eV_of_the_conduction_band_bottom_percent": {"Tl 6p": 75, "Tl 6s": 5, "Se 4p": 4, "Cl 3p": 2, "the rest": 14}, "shares_of_the_highest_filled_state_percent": {"Se 4p": 60, "Tl 6s": 35, "Tl 6p": 5, "the rest": 1}, "shares_of_the_lowest_empty_state_percent": {"Tl 6p": 82, "Tl 6s": 3, "Se 4p": 1, "the rest": 14}}, "structure": {"origin_choice": 2, "cell": {"a": 8.562, "c": 12.789}, "sites": [["Tl", "4c", 0.25, 0.25, 0.202], ["Tl", "16g", 0.0866, 0.6187, 0.1025], ["Se", "8f", 0.0913, 0.9087, 0.25], ["Cl", "4c", 0.25, 0.25, 0.4505]], "relaxed_in": "r²SCAN+rVV10", "starting_structure": "a calculated one from the Materials Project"}, "ground_state": {"method": "r²SCAN+rVV10", "program": "our DFT code", "energy_above_hull_meV_per_atom": 0, "magnetic_order": "none"}, "notes_on_the_results": {"notes": ["Part of Tl 6p lies far down, among the s bands, which pull its lower mark down to −12.9 eV, and can pull its centre too, which comes out at −4.72 eV, so neither is given as a value.", "The remaining notes are on the crystal's structure and ground state.", "Learned potentials relaxed some other structures of this formula and put them higher, and DFT didn't calculate them, so one may still be lower.", "The ground state's band edges weren't searched for again with spin–orbit coupling, so its gap with that may be too wide."]}, "run_times": {"this_property": ["Our DFT code, r²SCAN+rVV10 single point with density of states (32 atoms, 48 k-points, 245-point k-mesh for the density of states): 85 s on 16 vCPUs (AMD EPYC)."]}}